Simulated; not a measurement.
{"formula": "CaHfTi2O7", "space_group": "P-1", "property": "electric field gradients and quadrupole couplings", "method": {"name": "r²SCAN", "program": "dft", "known_error": "In our tests on 74 crystals, 83 quadrupole couplings of various elements lay typically 10% from the measured ones, and within 25% four times in five, though small ones can be far off."}, "notes": ["The gradients are for atoms at rest. Vzz is the tensor's principal value of largest size. A coupling is the size of eQVzz/h, for the isotope's tabulated quadrupole moment Q (Stone, IAEA, INDC(NDS)-0833, 2021). A site's number counts its element's sites in the structure's order.", "Spin–orbit coupling is left out, which can move the gradients at and beside Hf. In our tests it moved some heavy elements' by next to nothing, and Bi's in Bi₂Se₃ by over half.", "The remaining notes are on the crystal's structure and ground state.", "In a wide-gap oxide of Ti, V, Nb, Ta, Mo or W, the gap in r²SCAN is typically 0 to 15% below the measured edge of absorption, by our tests."], "caution": "Some of these results are doubtful; see the notes after them.", "values": {"sites": {"Ca1": {"Vzz_1e21_V_per_m2": -0.82, "asymmetry": 0.24, "isotope": "43Ca", "quadrupole_coupling_size_MHz": 0.805, "highest_NQR_line_MHz": 0.171}, "Ca2": {"Vzz_1e21_V_per_m2": -1.44, "asymmetry": 0.57, "isotope": "43Ca", "quadrupole_coupling_size_MHz": 1.43, "highest_NQR_line_MHz": 0.295}, "Hf1": {"Vzz_1e21_V_per_m2": 10.8, "asymmetry": 0.31, "isotope": "177Hf", "quadrupole_coupling_size_MHz": 877, "highest_NQR_line_MHz": 186}, "Hf2": {"Vzz_1e21_V_per_m2": 15.4, "asymmetry": 0.68, "isotope": "177Hf", "quadrupole_coupling_size_MHz": 1259, "highest_NQR_line_MHz": 257}, "Ti1": {"Vzz_1e21_V_per_m2": -9.28, "asymmetry": 0.18, "Vzz_axis": "towards a neighbouring O", "isotope": "49Ti", "quadrupole_coupling_size_MHz": 55.4, "highest_NQR_line_MHz": 11.8}, "Ti2": {"Vzz_1e21_V_per_m2": 2.4, "asymmetry": 0.82, "Vzz_axis": "at 77° to its shortest bond (to O)", "isotope": "49Ti", "quadrupole_coupling_size_MHz": 14.3, "highest_NQR_line_MHz": 2.85}, "Ti3": {"Vzz_1e21_V_per_m2": 3.54, "asymmetry": 0.82, "Vzz_axis": "at 41° to its shortest bond (to O)", "isotope": "49Ti", "quadrupole_coupling_size_MHz": 21.1, "highest_NQR_line_MHz": 4.2}, "Ti4": {"Vzz_1e21_V_per_m2": -3.08, "asymmetry": 0.66, "Vzz_axis": "at 63° to its shortest bond (to O)", "isotope": "49Ti", "quadrupole_coupling_size_MHz": 18.4, "highest_NQR_line_MHz": 3.76}, "O1": {"Vzz_1e21_V_per_m2": -1.32, "asymmetry": 0.84, "isotope": "17O", "quadrupole_coupling_size_MHz": 0.818, "highest_NQR_line_MHz": 0.222}, "O2": {"Vzz_1e21_V_per_m2": 1.18, "asymmetry": 0.57, "isotope": "17O", "quadrupole_coupling_size_MHz": 0.732, "highest_NQR_line_MHz": 0.208}, "O3": {"Vzz_1e21_V_per_m2": 1.61, "asymmetry": 0.76, "isotope": "17O", "quadrupole_coupling_size_MHz": 0.995, "highest_NQR_line_MHz": 0.274}, "O4": {"Vzz_1e21_V_per_m2": 1.32, "asymmetry": 0.72, "isotope": "17O", "quadrupole_coupling_size_MHz": 0.815, "highest_NQR_line_MHz": 0.226}, "O5": {"Vzz_1e21_V_per_m2": -1.01, "asymmetry": 0.63, "isotope": "17O", "quadrupole_coupling_size_MHz": 0.625, "highest_NQR_line_MHz": 0.176}, "O6": {"Vzz_1e21_V_per_m2": 1.65, "asymmetry": 0.55, "isotope": "17O", "quadrupole_coupling_size_MHz": 1.02, "highest_NQR_line_MHz": 0.29}, "O7": {"Vzz_1e21_V_per_m2": 2.75, "asymmetry": 0.76, "isotope": "17O", "quadrupole_coupling_size_MHz": 1.7, "highest_NQR_line_MHz": 0.468}, "O8": {"Vzz_1e21_V_per_m2": 3.16, "asymmetry": 0.71, "isotope": "17O", "quadrupole_coupling_size_MHz": 1.95, "highest_NQR_line_MHz": 0.542}, "O9": {"Vzz_1e21_V_per_m2": 1.07, "asymmetry": 0.76, "isotope": "17O", "quadrupole_coupling_size_MHz": 0.662, "highest_NQR_line_MHz": 0.182}, "O10": {"Vzz_1e21_V_per_m2": 1.41, "asymmetry": 0.07, "isotope": "17O", "quadrupole_coupling_size_MHz": 0.872, "highest_NQR_line_MHz": 0.261}, "O11": {"Vzz_1e21_V_per_m2": -1.78, "asymmetry": 0.6, "isotope": "17O", "quadrupole_coupling_size_MHz": 1.1, "highest_NQR_line_MHz": 0.311}, "O12": {"Vzz_1e21_V_per_m2": 1.51, "asymmetry": 0.38, "isotope": "17O", "quadrupole_coupling_size_MHz": 0.932, "highest_NQR_line_MHz": 0.272}, "O13": {"Vzz_1e21_V_per_m2": -1.39, "asymmetry": 0.85, "isotope": "17O", "quadrupole_coupling_size_MHz": 0.863, "highest_NQR_line_MHz": 0.234}, "O14": {"Vzz_1e21_V_per_m2": -1.56, "asymmetry": 0.23, "isotope": "17O", "quadrupole_coupling_size_MHz": 0.967, "highest_NQR_line_MHz": 0.287}}}, "structure": {"cell": {"a": 7.188, "b": 7.216, "c": 11.335, "alpha": 81.03, "beta": 80.87, "gamma": 60.64}, "sites": [["Ca", "2i", 0.0002, 0.2451, 0.0095], ["Ca", "2i", 0.2527, 0.4995, 0.4998], ["Hf", "2i", 0.2544, 0.9989, 0.4756], ["Hf", "2i", 0.4993, 0.7551, 0.9739], ["Ti", "2i", 0.0838, 0.4774, 0.2531], ["Ti", "2i", 0.1272, 0.8768, 0.2454], ["Ti", "2i", 0.3589, 0.6341, 0.7475], ["Ti", "2i", 0.374, 0.1287, 0.7515], ["O", "2i", 0.0381, 0.882, 0.4178], ["O", "2i", 0.0666, 0.2226, 0.7858], ["O", "2i", 0.0775, 0.838, 0.7825], ["O", "2i", 0.1111, 0.3256, 0.4015], ["O", "2i", 0.1655, 0.3927, 0.1032], ["O", "2i", 0.2111, 0.8764, 0.0706], ["O", "2i", 0.2444, 0.4458, 0.7219], ["O", "2i", 0.2991, 0.5553, 0.2784], ["O", "2i", 0.3397, 0.9248, 0.2933], ["O", "2i", 0.3774, 0.1166, 0.5823], ["O", "2i", 0.3798, 0.705, 0.5734], ["O", "2i", 0.3808, 0.1247, 0.9207], ["O", "2i", 0.3841, 0.5344, 0.9163], ["O", "2i", 0.4438, 0.8353, 0.792]], "relaxed_in": "r²SCAN", "starting_structure": "a guess, made by putting other elements into another crystal's structure, and relaxing or resizing it with learned potentials"}, "ground_state": {"method": "r²SCAN", "program": "dft", "energy_above_hull_meV_per_atom": 0, "magnetic_order": "none"}, "notes_on_the_results": {"notes": ["Where the asymmetry is near 1, Vzz's sign and axis say little."]}, "run_times": {"this_property": ["r²SCAN single point with electric field gradients (44 atoms, 80 k-points): 33 s on 16 vCPUs (AMD EPYC)."]}}